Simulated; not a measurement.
{"formula": "AgTeSe", "space_group": "P1", "property": "effective masses", "method": {"name": "r²SCAN+rVV10 without spin–orbit coupling or phonons, as the bare bands' conductivity masses, averaged over each edge's carriers at 300 K", "program": "The DFT code and BoltzTraP2 26.3.1"}, "notes": ["A carrier's mass is the harmonic mean over directions.", "The distance to the next band is the least at one k-point, among the states within 0.1 eV of the edge.", "Spin–orbit coupling on its heavy atoms can change the masses markedly.", "Coordinates of k are in the reciprocal axes of the conventional cell.", "The remaining notes are on the crystal's structure and ground state.", "r²SCAN+rVV10 puts Cu's and Ag's filled d levels too high, so such a compound's gap is typically 0.6 to 1.1 eV too narrow, and can close."], "caution": "Some of these results are doubtful; see the notes after them.", "structure": {"cell": {"a": 6.091, "b": 5.914, "c": 6.514, "alpha": 105.29, "beta": 100.85, "gamma": 120.59}, "sites": [["Ag", "1a", 0, 0, 0], ["Ag", "1a", 0.4094, 0.6968, 0.2391], ["Te", "1a", 0.6636, 0.137, 0.8215], ["Te", "1a", 0.934, 0.4844, 0.3109], ["Se", "1a", 0.2255, 0.7601, 0.8561], ["Se", "1a", 0.9228, 0.924, 0.3716]], "relaxed_in": "r²SCAN+rVV10", "starting_structure": "a calculated one from the Alexandria database"}, "values": {"electron_mass_mₑ": 0.28, "electron_masses_by_direction_mₑ": {"at 13° from b": 0.17, "at 20° from a": 0.32, "at 8° from the normal to the ab plane": 0.7}, "electron_mass_within_layers_mₑ": 0.22, "electron_density_of_states_mass_mₑ": 0.32, "effective_density_of_conduction_states_at_300_K_per_cm3": 4.6e+18, "conduction_bottom_at": "zone-boundary point k = (0, 0.5, 0)", "distance_to_the_next_conduction_band_eV": 0.32, "hole_mass_mₑ": 0.61, "hole_masses_by_direction_mₑ": {"at 17° from the normal to the ab plane": 0.26, "at 19° from a": 1.4, "at 19° from b": 3.1}, "hole_mass_within_layers_mₑ": 1.5, "hole_density_of_states_mass_mₑ": 1.5, "effective_density_of_valence_states_at_300_K_per_cm3": 4.6e+19, "valence_top_at": "zone-boundary point k = (0, 0.5, −0.5)", "distance_to_the_next_valence_band_eV": 0.4}, "ground_state": {"method": "r²SCAN+rVV10", "program": "dft", "energy_above_hull_meV_per_atom": 110, "magnetic_order": "none"}, "notes_on_the_results": {"notes": ["The gap of these bands, 0.35 eV, is well under HSE06's with spin–orbit coupling, 0.75, so a light band's mass is probably too light.", "The remaining notes are on the crystal's structure and ground state.", "The crystal's relaxation moved far from the starting structure.", "Another structure of this formula, one from Alexandria in space group R3m, lies 62 meV per atom below the crystal."], "on_the_method": {"known_error": "These bands' gap is far from HSE06's, which our tests don't cover, and a light band's mass can then be off by a factor of two or more."}}, "run_times": {"this_property": ["r²SCAN+rVV10 single point with band energies, 5 runs (6 atoms, 150 k-points): from 13 s (bands at 172 k-points) to 23 s (bands at 320 k-points) on 16 vCPUs (Intel Xeon), summing to 1.7 min.", "BoltzTraP2, band interpolation and Boltzmann transport (6 atoms, 4 bands, 672 irreducible k-points): 13 s on 4 vCPUs (AMD EPYC).", "Together these used 28 vCPU-minutes."]}}